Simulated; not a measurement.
{"formula": "Ca2CoIr3Ga4", "space_group": "P-4m2", "property": "Bader charges", "method": {"name": "r²SCAN, with Bader's analysis of the density", "program": "our DFT code", "known_error": "In our tests on over 100 crystals, our DFT code's and VASP's mean charges of an element differed by 0.01 e in the median, and by about 0.3 e at most, in perchlorates, where our DFT code's match a calculation with all the electrons."}, "notes": ["Sites are numbered by element in the order of the structure's list, and are given only where an element's atoms differ by 0.05 e or more.", "A Bader charge is not an oxidation state: in a salt it's usually smaller, and in an alloy it also counts how the atoms share the space.", "Our own script averages the atoms' charges, and gives any maximum of the density on a bond between two like atoms of a non-metal or metalloid to those atoms.", "Electrons between the atoms, as in an electride, count as an atom's unless the density has a maximum there.", "The values leave out spin–orbit coupling.", "The remaining notes are on the crystal's structure and ground state.", "r²SCAN puts the magnetic metals Cr, Fe and Co too low in energy beside many of their compounds, so one that has been made can seem unstable, most of all where that element is among its competing phases.", "r²SCAN can give a metal moments that are too large, or that the real one lacks, and can choose the wrong order."], "structure": {"cell": {"a": 4.217, "c": 10.097}, "sites": [["Ca", "2g", 0, 0.5, 0.2439], ["Co", "1a", 0, 0, 0], ["Ir", "1b", 0.5, 0.5, 0], ["Ir", "2g", 0, 0.5, 0.6333], ["Ga", "1c", 0.5, 0.5, 0.5], ["Ga", "1d", 0, 0, 0.5], ["Ga", "2g", 0, 0.5, 0.8773]], "relaxed_in": "r²SCAN", "starting_structure": "a calculated one from the Alexandria database"}, "values": {"mean_charges_e": {"Ca": 1.45, "Co": -0.08, "Ir": -1.42, "Ga": 0.36}, "charges_of_unlike_sites_e": {"Ir1": -1.29, "Ir2": -1.48, "Ga1": 0.53, "Ga2": 0.52, "Ga3": 0.2}, "mean_basin_volumes_Å3": {"Ca": 13.3, "Co": 15.4, "Ir": 26.2, "Ga": 14.7}}, "ground_state": {"method": "r²SCAN", "program": "our DFT code", "energy_above_hull_meV_per_atom": 65, "magnetic_order": "antiferromagnetic"}, "run_times": {"this_property": ["Our DFT code, r²SCAN single point with Bader charges (20 atoms, 270 k-points, spin-polarised): 1.9 min on 16 vCPUs (AMD EPYC)."]}}